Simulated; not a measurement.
{"formula": "LiCoPO4", "space_group": "C2/c", "property": "magnetic ground state among collinear orders", "method": {"name": "r²SCAN+U (U = 2.3 eV on Co)", "program": "dft", "known_error": "On oxides and halides with a U in our tests, it told rightly whether a magnet has a net moment or is an antiferromagnet in 158 of 184, missed measured ordered moments by 0.3 μB on average, and gave an order to 10 of 11 that really have none. Its competing phases and elements may have used one too. Put on one zero, their energies agreed within 0.13 meV per atom in nine of ten, but about one magnetic run in fifty ended in another state."}, "notes": ["The moments are spins alone, and a site's is that within a sphere whose radius is about 0.4 of its atom's shortest bond.", "A label such as O2 counts that element's sites, in the structure's order.", "In our tests on oxides, the gap in r²SCAN with a U missed measured ones by 0.5 eV on average, and was about as often too wide as too narrow.", "With a U, an order of the d orbitals can distort a crystal far more than it really does."], "caution": "Some of these results are doubtful; see the notes after them.", "structure": {"cell": {"a": 5.447, "b": 8.168, "c": 6.18, "beta": 90.32}, "sites": [["Li", "4e", 0, 0.3293, 0.25], ["Co", "4a", 0, 0, 0], ["P", "4e", 0, 0.6483, 0.25], ["O", "8f", 0, 0.2469, 0.5459], ["O", "8f", 0.228, 0.4681, 0.7507]], "relaxed_in": "r²SCAN+U (U = 2.3 eV on Co)", "starting_structure": "a calculated one from the Materials Cloud three-dimensional crystals database, as copied in the data set Massive Atomic Diversity"}, "values": {"magnetic_order": "antiferromagnetic", "kind_of_order_is_decided_in_this_method": true, "net_moment_μB_per_formula_unit": 0.0, "site_moments_μB": {"Co": [2.62, -2.62], "O2": [0.04, -0.04]}, "list_of_orders": [{"order": "the ground state's order (spins opposed in none of the Co–Co pairs at 3.09 Å, all at 4.91 Å and all at 5.79 Å)", "energy_meV_per_magnetic_atom": -4.6}, {"order": "spins opposed in none of the Co–Co pairs at 3.09 Å, half at 4.91 Å and half at 5.79 Å", "energy_meV_per_magnetic_atom": -4.3}, {"order": "spins opposed in half of the Co–Co pairs at 3.09 Å, half at 4.91 Å and half at 5.79 Å", "energy_meV_per_magnetic_atom": -3.4}, {"order": "spins opposed in half of the Co–Co pairs at 3.09 Å, half at 4.91 Å and none at 5.79 Å", "energy_meV_per_magnetic_atom": -3.2}, {"order": "spins opposed in all of the Co–Co pairs at 3.09 Å, none at 4.91 Å and all at 5.79 Å", "energy_meV_per_magnetic_atom": -2.8}, {"order": "parallel spins", "energy_meV_per_magnetic_atom": 0}]}, "measured": ["Measured on LiCoPO4 (olivine, orthorhombic, Pnma): saturation moment per atom 0.5143 μB (along b, pulsed-field magnetization)."], "ground_state": {"method": "r²SCAN+U", "program": "dft", "energy_above_hull_meV_per_atom": 0}, "notes_on_the_results": {"notes": ["By their coarse meshes of k-points, the list's energies can be several meV off.", "The crystal's structure is within 0.1 Å of space group Cmcm.", "The crystal's relaxation began in space group Cmcm with 14 atoms in the primitive cell, and didn't keep that symmetry.", "Spins are parallel out to 3.09 Å, and opposed in all of the Co–Co pairs at 4.91 Å and in none at 5.45 Å. The spins form alternating (010) layers, 4.1 Å apart.", "This is the lowest state found from 11 collinear starts. The list's distances and energies, per Co, are from rougher runs with fewer k-points, on the structure relaxed from parallel spins. With the two compared states relaxed and with the full k-points, this state lies 4.6 meV per Co below parallel spins. The list leaves out further states, from −2.3 up.", "The electrons with a U may settle in several states, and this is the lowest that a search found in this cell. The orbitals with a U have less symmetry than the starting structure, and the atoms were free to follow."]}}